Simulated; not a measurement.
{"formula": "DyPtGe", "space_group": "Pnma", "property": "orbital make-up of the electronic states", "method": {"name": "r²SCAN, with Löwdin's projections of the states", "program": "our DFT code", "known_error": "In our tests on 61 crystals, our DFT code and VASP agreed within 0.05 eV on a centre and 1 point on a share nine times in ten, but another choice of orbitals often changes a share by 10 to 60% of itself, and typically moves a centre by 0.1 eV, or by 0.3 for an early metal's d and 0.7 for a metal's p."}, "notes": ["Our DFT code projects the states on free atoms' orbitals, made orthogonal by Löwdin's method, and our own script averages over energy, so counts and shares are approximate.", "A shell's centre is the mean energy of the middle 80% of its filled states, over all its element's atoms, and its marks are the means around their 10% and 90% points. Its count includes its share of the bonds, so a formally empty shell has one too.", "Energies are from the Fermi level, and states are counted down to −12 eV, or −17 for Dy 5d, Ge 4s and Ge 4p. A shell may have gaps between its marks, so its centre is a mean and needn't be a level. Weight in a distant band can pull a mark far out, and the centre too.", "Densities of states are of both spins, and are converged to about 5%, except beside narrow peaks and in dips. Those at the Fermi level are averaged over about 0.1 eV, so beside a steep edge they take in its tail.", "The rest of the states lies in shells that aren't named, such as most elements' outer s, or in no orbital, as between the atoms. Most metals' empty p shells aren't projected on, so their neighbours' counts and shares take in part of that weight.", "The d shell of Dy is wide enough to take in part of the neighbours' states, so its weight in the filled states and at the Fermi level can be too high.", "These states are calculated without spin–orbit coupling, which would split Pt 5d.", "The remaining notes are on the crystal's structure and ground state.", "A real form can lie above another if it is made at high pressure or temperature. DFT can also misrank two forms, as r²SCAN puts rutile above anatase, and hcp Co above bcc.", "Dy is calculated as trivalent, with its 4f electrons held in the core, so their moment and levels are left out. Its PAW file is pslibrary's, regenerated with an added f projector that was set by agreement with VASP.", "The ground state's values with spin–orbit coupling are our DFT code's without it, plus the changes that VASP finds in r²SCAN, since our DFT code can't add it with our PAW files that hold 4f electrons in the core."], "caution": "The crystal's structure or ground state is in some doubt; see the notes after the results.", "values": {"filled_shells": {"Dy 5d": {"electrons_per_atom": 2.1, "centre_eV": -2.94, "lower_mark_eV": -7.7, "upper_mark_eV": -0.4}, "Pt 5d": {"electrons_per_atom": 8.9, "centre_eV": -3.77, "lower_mark_eV": -5.2, "upper_mark_eV": -2.1}, "Ge 4s": {"electrons_per_atom": 1.4, "centre_eV": -9.15, "lower_mark_eV": -10.4, "upper_mark_eV": -3.3}, "Ge 4p": {"electrons_per_atom": 3.0, "centre_eV": -3.32, "lower_mark_eV": -5.8, "upper_mark_eV": -0.6}}, "states_at_the_fermi_level_per_eV_per_atom": 0.4, "mean_states_per_eV_per_atom_in_ranges_from_the_fermi_level": {"−1.5 to 0 eV": 0.55, "−0.3 to 0 eV": 0.45, "0 to 0.3 eV": 0.35, "0 to 1.5 eV": 0.4}, "shares_at_the_fermi_level_percent": {"Dy 5d": 39, "Ge 4p": 31, "Pt 5d": 20, "Ge 4s": 2, "the rest": 8}, "states_at_the_fermi_level_per_eV_per_atom_of_its_element": {"Dy 5d": 0.47, "Pt 5d": 0.23, "Ge 4s": 0.026, "Ge 4p": 0.37}}, "structure": {"cell": {"a": 7.016, "b": 4.349, "c": 7.565}, "sites": [["Dy", "4c", -0.0032, 0.25, 0.2048], ["Pt", "4c", 0.205, 0.25, 0.5835], ["Ge", "4c", 0.3102, 0.25, 0.9112]], "relaxed_in": "r²SCAN", "starting_structure": "a measured one from the Crystallography Open Database"}, "ground_state": {"method": "r²SCAN", "program": "our DFT code", "energy_above_hull_meV_per_atom": 8, "magnetic_order_without_4f_moments": "none"}, "notes_on_the_results": {"notes": ["Within 1.5 eV of the Fermi level the density of states, per eV and atom and averaged over about 0.1 eV, is highest (0.96) at +1.30 eV. Within 1.5 eV of the Fermi level it is lowest (0.21) at +0.80 eV.", "The remaining notes are on the crystal's structure and ground state.", "The crystal lies 8 meV per atom above another structure of this formula, one built by analogy with a form of DyPdGe, in space group Pmmn."]}, "run_times": {"this_property": ["Our DFT code, r²SCAN single point with density of states (12 atoms, 200 k-points, 1,350-point k-mesh for the density of states): 37 s on 16 vCPUs (AMD EPYC)."]}}